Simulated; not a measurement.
{"formula": "TiNbCuAu", "space_group": "P4mm", "property": "plasma frequency and Fermi velocity", "method": {"name": "r²SCAN", "program": "The DFT code and BoltzTraP2 26.3.1", "known_error": "In our tests on 28 metals, its plasma frequencies missed the measured ones by 13% in the median and were mostly too high, most of all in the magnets Fe and FeSn, at 1.7 and 2.6 times the measured."}, "notes": ["BoltzTraP2 interpolated the bands from 288 irreducible k-points. The sums over the Fermi surface are at 300 K, without spin–orbit coupling. The plasma frequency is Drude's, unscreened. All electrons are taken to have one mean free path λ, which isn't calculated. Correlations that make electrons heavier are left out."], "structure": {"cell": {"a": 3.245, "c": 6.036}, "sites": [["Ti", "1a", 0, 0, 0], ["Nb", "1b", 0.5, 0.5, 0.2839], ["Cu", "1a", 0, 0, 0.5161], ["Au", "1b", 0.5, 0.5, 0.755]], "relaxed_in": "r²SCAN", "starting_structure": "a calculated one from the Alexandria database"}, "values": {"plasma_frequency_eV": 3.16, "rms_fermi_velocity_1e5_m_per_s": 3.23, "resistivity_times_mean_free_path_1e-16_ohm_m2": 17.3, "lowest_plasma_frequency_eV": 1.87, "highest_plasma_frequency_eV": 3.63, "resistivity_times_mean_free_path_along_best_axis_1e-16_ohm_m2": 13.0, "resistivity_times_mean_free_path_along_worst_axis_1e-16_ohm_m2": 49.4}, "ground_state": {"method": "r²SCAN", "program": "dft", "energy_above_hull_meV_per_atom": 71, "magnetic_order": "none"}, "notes_on_the_results": {"notes": ["The plasma frequency is 3.63 eV in the ab plane and 1.87 along c, with a root mean square of 3.16. On their own k-mesh, these sums have 0.58 states per eV and atom at the Fermi level.", "The resistivity times λ is 13.0 × 10⁻¹⁶ Ω m² in the ab plane and 49.4 along c, with a harmonic mean of 17.3."]}, "run_times": {"this_property": ["r²SCAN single point with band energies, 3 runs (4 atoms, 720 k-points): from 10 s (bands at 126 k-points) to 16 s (bands at 320 k-points) on 4 vCPUs (AMD EPYC), summing to 37 s.", "BoltzTraP2, band interpolation and Boltzmann transport, 2 runs (4 atoms, 4 bands): 5 s (126 irreducible k-points) and 5 s (288 irreducible k-points) on 4 vCPUs (AMD EPYC).", "Together these used 3.1 vCPU-minutes."]}}